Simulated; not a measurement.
{"formula": "ZrTa5Ru6", "space_group": "P2/m", "property": "Mössbauer parameters", "of": {"nucleus": "99Ru"}, "method": {"name": "r²SCAN", "program": "dft", "known_error": "In our tests its isomer shifts missed 11 measured ones by 0.06 mm/s on average, of a range of 1.9."}, "notes": ["The parameters are for atoms at rest. Velocities are for the γ ray of 89.4 keV. The coupling is eQVzz, for the excited level's tabulated quadrupole moment Q of +231 mb (Stone, IAEA, INDC(NDS)-0833, 2021). A site's number counts its element's sites in the structure's order.", "The isomer shift is against Ru metal, from the density at the nucleus by a straight line that is fitted to the measured shifts of 11 sites. Four of those are complex ions, which we calculated in salts of our own choice. We haven't compared this nucleus's calculated couplings with measured ones.", "Spin–orbit coupling is left out, which can move the gradients at and beside Ta. In our tests it moved some heavy elements' by next to nothing, and Bi's in Bi₂Se₃ by over half."], "structure": {"cell": {"a": 4.525, "b": 6.17, "c": 7.071, "beta": 104.13}, "sites": [["Zr", "1a", 0, 0, 0], ["Ta", "1b", 0, 0.5, 0], ["Ta", "2m", 0.3549, 0, 0.6542], ["Ta", "2n", 0.3551, 0.5, 0.6574], ["Ru", "2j", 0.5, 0.2555, 0], ["Ru", "4o", 0.1276, 0.2533, 0.3189]], "relaxed_in": "r²SCAN", "starting_structure": "a calculated one from the Alexandria database"}, "values": {"sites": {"Ru1": {"isomer_shift_mm_per_s": -0.06, "quadrupole_coupling_mm_per_s": 0.38, "Vzz_1e21_V_per_m2": 4.86, "asymmetry": 0.19, "Vzz_axis": "at 35° to its shortest bond (to Ta)"}, "Ru2": {"isomer_shift_mm_per_s": 0.0, "quadrupole_coupling_mm_per_s": -0.3, "Vzz_1e21_V_per_m2": -3.84, "asymmetry": 0.57, "Vzz_axis": "at 66° to its shortest bond (to Ta)"}}, "mean_isomer_shift_mm_per_s": -0.02}, "ground_state": {"method": "r²SCAN", "program": "dft", "energy_above_hull_meV_per_atom": 58, "magnetic_order": "none"}, "notes_on_the_results": {"notes": ["By Löwdin's projections, Ru1's d orbitals hold 7.35 electrons, and dxy + dx²−y² − (dxz + dyz)/2 − dz² is +0.02, with z along the axis of Vzz; Ru2's d orbitals hold 7.35 electrons, and dxy + dx²−y² − (dxz + dyz)/2 − dz² is −0.06, with z along the axis of Vzz. These counts move charge from anions to cations, so they compare only between sites with like neighbours, and to about 0.03 electron. A positive imbalance makes Vzz more positive, but uneven p orbitals, which aren't counted, often outweigh it."]}, "run_times": {"this_property": ["r²SCAN single point with electric field gradients, 2 runs (12 atoms): 16 s (440 k-points) and 36 s (980 k-points) on 16 vCPUs (AMD EPYC).", "r²SCAN single point (12 atoms, 440 k-points): 21 s on 16 vCPUs (AMD EPYC).", "Together these used 19 vCPU-minutes."]}}